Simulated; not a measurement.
{"formula": "AgMgInF6", "space_group": "P4_2nm", "property": "refractive index and optical absorption", "method": {"name": "r²SCAN by independent particles, moved to HSE06's gap, without excitons, local fields, phonons or spin–orbit coupling", "program": "dft", "known_error": "In our tests on 54 crystals with direct gaps over 1.2 eV, it missed the refractive index measured below the gap by 3% on average, while Abbe numbers were about a quarter too high, and absorption near the edge was often only half the measured."}, "notes": ["The onsets share the error of HSE06's gap. In our tests on 80 compounds of Cu or Ag, HSE06 missed the measured gap by 0.35 eV on average, and was usually too narrow.", "The remaining notes are on the crystal's structure and ground state.", "r²SCAN puts Cu's and Ag's filled d levels too high, so such a compound's gap is typically 1 to 2 eV too narrow, and can close."], "caution": "Some of these results are doubtful; see the notes after them.", "values": {"refractive_index_at_long_wavelengths": 1.5, "electronic_permittivity": 2.25, "refractive_index_at_589_nm": 1.51, "refractive_index_at_589_nm_by_polarisation": {"across c": 1.51, "along c": 1.53}, "birefringence_at_long_wavelengths": 0.022, "birefringence_at_589_nm": 0.023, "abbe_number": 58, "onset_of_direct_absorption_at_1_per_μm_eV": 4.34, "onset_above_band_gap_eV": 0.74, "onset_of_direct_absorption_at_10_per_μm_eV": 7.49, "direct_absorption_at_589_nm_per_μm": 0, "efficiency_of_an_ideal_solar_cell_0.5_μm_thick_by_direct_absorption_percent": 0.0}, "structure": {"cell": {"a": 5.036, "c": 9.84}, "sites": [["Ag", "2a", 0, 0, 0], ["Mg", "2a", 0, 0, 0.3309], ["In", "2a", 0, 0, 0.6697], ["F", "4c", 0.1721, 0.1721, 0.4954], ["F", "4c", 0.2102, 0.2102, 0.1954], ["F", "4c", 0.2222, 0.2222, 0.8083]], "relaxed_in": "r²SCAN", "starting_structure": "a calculated one from the Alexandria database"}, "ground_state": {"method": "r²SCAN", "program": "dft", "energy_above_hull_meV_per_atom": 39, "magnetic_order": "none"}, "notes_on_the_results": {"notes": ["Every transition is moved up by 1.53 eV, which makes the least direct gap 3.86 eV, as in HSE06. The band gap in HSE06 is 3.61 eV, and without phonons nothing is absorbed between the two.", "The transition across r²SCAN's least direct gap, at Γ, is forbidden or nearly so: its Kane energy 2|p|²/m is under 0.01 eV. No transition at that point up to 3.0 eV higher has a mean Kane energy of 1 eV.", "Direct absorption that is under 1 per μm, but can still matter in a thick piece, begins at the least direct gap of 3.86 eV.", "Some polarisation reaches 1 per μm at 4.31 eV, and at 4.40 eV all of them do, a spread of 0.09 eV. By axis, it is first reached at 4.31 eV across c and 4.40 eV along c.", "Up to 11 eV, the mean ε₂, smoothed, has peaks of 0.31 at 5.9 eV and 1.7 at 10.7 eV.", "Spin–orbit coupling, which is left out, narrows the band gap by 0.06 eV, and may move the onsets by as much."]}, "run_times": {"this_property": ["HSE06 single point with band energies (18 atoms, 75 k-points, bands at 5 k-points): 51 s on 16 vCPUs (AMD EPYC).", "r²SCAN single point with independent-particle optics, 2 runs (18 atoms, 64 k-points): 19 s (1 k-point for the optics, 26 empty bands) and 4.2 min (54 empty bands) on 4 vCPUs (AMD EPYC).", "Together these used 32 vCPU-minutes."]}}